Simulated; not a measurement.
{"formula": "GaAs", "space_group": "F-43m", "property": "the elastic constants, and the bulk, shear and Young's moduli", "method": {"name": "small strains, starting from the crystal as relaxed in rev-vdW-DF2", "program": "VASP 6.6.1", "run_in": "rev-vdW-DF2", "as_run": ["VASP strained the relaxed crystal, in rev-vdW-DF2."], "in_general": "The cell is strained slightly along each independent direction, its atoms are relaxed, and the elastic constants are read from the stresses, in the ground state's own method and magnetic order. The moduli are Hill's means for a dense polycrystal at 0 K. They say how a perfect crystal gives at first, and nothing of when it yields or breaks. Our DFT code, VASP or ABINIT gives the forces and stresses, and our own scripts fit the constants to them. Outside our DFT code they also relax the atoms, and they correct VASP's stress for its cutoff."}, "notes": ["VASP strained the relaxed crystal, in rev-vdW-DF2."], "structure": {"cell": {"a": 5.713}, "sites": [["Ga", "4a", 0, 0, 0], ["As", "4c", 0.25, 0.25, 0.25]], "relaxed_in": "rev-vdW-DF2", "starting_structure": "a measured one from the Crystallography Open Database"}, "values": {"bulk_modulus_in_GPa": 63, "shear_modulus_in_GPa": 41, "Young's_modulus_in_GPa": 101}, "notes_on_the_results": {"notes": ["Elastic constants in GPa (atoms relaxed under strains of about 1%): C₁₁ = 101, C₁₂ = 44.3, C₄₄ = 52.5.", "A polycrystal, by Hill's mean: bulk modulus 63.3 GPa, shear modulus 41.1 GPa, Young's modulus 101 GPa, Poisson's ratio 0.23."]}, "run_times": {"this_calculation": ["The learned potential PET-OMat, finite-difference Hessian to precondition DFT's relaxation, 2 runs (2 atoms): 10 s each on 4 vCPUs (AMD EPYC).", "VASP, rev-vdW-DF2 relaxation in a fixed cell for the elastic constants, 2 runs (2 atoms, 20×20×20 k-mesh, 2 steps): 3.3 min each on 16 vCPUs (AMD EPYC).", "Together these used 1.8 vCPU-hours."]}}